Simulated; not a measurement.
{"formula": "Ca3AlN3", "space_group": "P2_1/c", "property": "point defect", "of": {"defect": "interstitial H"}, "method": {"name": "HSE06 supercell at one k-point, with the atoms held where r²SCAN left them after a search in PBEsol, and corrected for its size", "program": "VASP 6.6.1, with our DFT code for the band gap and the permittivities, and pydefect 0.10.1 for the correction", "known_error": "Hydrogen's levels were 0.09 eV from measured ones on average in eight semiconductors, though in wide gaps it came out deep where a shallow state is also seen."}, "notes": ["Charges from +1 to −1 were calculated, in a supercell of 112 atoms whose images lie 12.2 Å apart. There, at one mean-value k-point, away from Γ, VASP relaxed eleven defect structures with PBEsol, and then, with r²SCAN, the best at each charge that the defect held. A relaxation stops, often at its first step in the second functional, once it is predicted to gain under 4 meV more in the first or 8 meV in the second, and that gain is counted. One that runs out of steps may have up to 50 meV left. The size correction (after Kumagai and Oba) uses a static permittivity of 15 to 22 by axis.", "Only its likeliest places were calculated, so a lower one may have been missed. Only the nearest neighbours are listed, so longer bonds may be left out.", "The remaining notes are on the crystal's structure and ground state.", "The gap in r²SCAN is typically 20 to 30% too narrow, by our tests."], "caution": "Some of these results are doubtful; see the notes after them.", "values": {"host_band_gap_eV": 3.64, "stable_charges": null, "transition_levels": [{"charges": "+1/-1", "above_valence_band_eV": null, "below_conduction_band_eV": null}]}, "structure": {"cell": {"a": 6.854, "b": 6.099, "c": 9.761, "beta": 93.83}, "sites": [["Ca", "4e", 0.076, 0.1419, 0.1495], ["Ca", "4e", 0.3529, 0.7175, 0.8047], ["Ca", "4e", 0.3729, 0.2069, 0.9238], ["Al", "4e", 0.1601, 0.5904, 0.0601], ["N", "4e", 0.1033, 0.0389, 0.3823], ["N", "4e", 0.2585, 0.6242, 0.5288], ["N", "4e", 0.3397, 0.0685, 0.6762]], "relaxed_in": "r²SCAN", "starting_structure": "a calculated one from the Materials Project"}, "ground_state": {"method": "r²SCAN", "program": "our DFT code", "energy_above_hull_meV_per_atom": 0, "magnetic_order": "none"}, "notes_on_the_results": {"notes": ["VASP then ran HSE06 on two of the defect's structures and on the perfect cell, with the atoms held. Those are the states that were stable in r²SCAN or might become so, and the hybrid hasn't tested any other charge. The valence-band top is the perfect cell's highest level, moved by r²SCAN's step from its k-point to the true top, and the gap of 3.6 eV is HSE06's by our DFT code.", "As the Fermi level rises through the gap, the defect's charge seems to go from +1 to −1. (+1/−1) isn't settled: at a charge of 0, the search for a trapped electron found only one that has at most a quarter of its orbital on any one atom, and whose depth this method can't give. Such a carrier can still be a small polaron that one atom shares with its neighbours. By r²SCAN or r²SCAN+rVV10, with the self-interaction taken out, most that we examined had over two thirds of their orbital on seven atoms. Whatever that state's energy, the charges +1 and −1 cross 2.49 eV above the valence-band top and 1.15 eV below the conduction-band bottom, so the donor level is at least that deep. The charge of −1 may not be stable at all, since the state at a charge of 0 may lie lower.", "Counting from the valence-band top, the study from r²SCAN's energies, in the same gap, has (+1/−1) unsettled at 2.43 eV.", "At a charge of +1, it has 1 N at 1.01 Å. At a charge of −1, it has 1 Al at 1.78 Å and 3 Ca at 2.06 to 2.12 Å.", "HSE06 often makes so wide a gap too narrow, by a few tenths of an eV or, in the widest, by over 2 eV, so levels may lie further from one edge or both than is given, and one just inside the true gap may be missed."]}, "run_times": {"this_property": ["Our DFT code, r²SCAN single point (28 atoms, 24 k-points): 16 s on 4 vCPUs (AMD EPYC).", "Our DFT code, HSE06 single point with band energies (28 atoms, 18 k-points, bands at 6 k-points): 2.1 min on 16 vCPUs (AMD EPYC).", "Our DFT code, r²SCAN single point with band energies (28 atoms, 48 k-points, bands at 4 k-points): 11 s on 16 vCPUs (AMD EPYC).", "Our DFT code, r²SCAN DFPT Γ-point phonons, permittivity and Born charges with their ground state (28 atoms, 24 k-points, further k-points of its own for the field's response): 81 s on 16 vCPUs (AMD EPYC).", "pydefect, finite-size charge corrections, 21 runs: 2 to 5 s each on 4 vCPUs, summing to 62 s.", "Its runs, timed or not, include those on the perfect crystal, and the semilocal search for the defect's structures."]}}